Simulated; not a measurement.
{"material": "P4₂/mnm MoO₂(100) on P4/mmm CoPt(100)", "family": "joints between two conductors", "design": {"substrate": "CoPt", "film": "MoO2 P4_2/mnm", "fit": 1}, "method": "One abrupt interface between two stoichiometric slabs in vacuum, at 0 K, with the film strained to the substrate. Indices are on the axes of each space group's standard setting. Each crystal was relaxed beforehand in r²SCAN+rVV10 in VASP. The learned potential PET-MAD ranked its faces and endings, and with D3 chose the arrangement, and but for magnetic metals and some other magnets set the film's thinning and inner displacements and each slab's far face, which DFT holds as they are. r²SCAN+rVV10 in our DFT code (PAW, 480 eV, dipole correction) relaxed up to 6 Å on each side of the interface, and the same atoms of each slab alone, for up to three pairs of endings. The values are those of the pair with the highest work of separation less the cost of its two cuts, which is the potential's less what the bare slabs gain in DFT.", "check_against_measurements": {"summary": "The works were compared with published values for 30 pairs. The 6 pairs of solid elements, whose values rest on estimated surface energies, were 0.27 J/m² off (root mean square), but the 24 of a metal on a carbide, nitride or boride, mostly measured as liquid drops and then raised by 28% (the median by which the solid metals' calculated surface energies exceed their liquids' measured surface tensions), were 1.3 J/m² too high on average, and their differences hardly beat predicting none (1.15 against 1.26 J/m²). The work functions of 41 faces, nearly all of elements, were 0.31 eV off, and 0.11 eV too low on average. Works between other compounds, and the distance, are unchecked. About a fifth of the library was added after this comparison: most of its magnets, ordered alloys and semimetals, every crystal of over 24 atoms, and those with Pr, Nd or a noble gas.", "properties": {"work of separation": {"bar": "missed, with an error in a change of 1.18 J/m², against a bar of 0.45 and 1.44 for predicting no change", "least_change_taken_as_resolved": "1.45 J/m²"}, "contact potential": {"bar": "missed, with an error in a change of 0.41 eV, against a bar of 0.30 and 0.82 for predicting no change", "least_change_taken_as_resolved": "0.45 eV"}}}, "warnings": ["MoO₂ is taken to have no magnetic order, and so has no spin here, whether or not r²SCAN would give it a moment.", "Nothing tests how far the two crystals would react in time, or whether this interface could be grown. Other faces, endings or oxygen contents can give very different values."], "substrate": {"formula": "CoPt", "space_group": "P4/mmm", "lattice_lengths_A": [2.672, 2.672, 3.711], "face": "(100)", "cells_in_the_ending": 1, "outer_planes_before_relaxing": "Co, Pt at 1.3 Å, Co at 2.7 Å", "on_the_relaxed_bare_face": "each element's outermost atom lies at a depth of 0.0 Å for Co and 1.0 Å for Pt", "bare_work_function_eV": 4.46}, "film": {"formula": "MoO2", "space_group": "P4_2/mnm", "lattice_lengths_A": [4.912, 4.912, 2.706], "face": "(100)", "cells_in_the_ending": 1, "outer_planes_before_relaxing": "O, Mo at 1.1 Å, O at 2.1 Å, O at 2.5 Å", "on_the_relaxed_bare_face": "each element's outermost atom lies at a depth of 0.0 Å for O and 1.4 Å for Mo", "note": "The lattice lengths are the unstrained crystal's, and the bare levels the strained film's.", "bare_work_function_eV": 6.33}, "fit": "3 cells of MoO₂(100) on 4 of CoPt(100), with [001] along [010], in 39.7 Å² and 85 atoms; the film is strained by +0.7% and −1.2% in the plane and −0.4% along its normal", "values": {"work_of_separation_J_per_m2": 1.59, "shortest_distance_across_A": 1.81, "contact_potential_eV": 1.87}, "standard_errors": {}, "definitions": {"work_of_separation_J_per_m2": "The energy to part the interface into two relaxed slabs, with the film still strained.", "shortest_distance_across_A": "The shortest distance between an atom of the substrate and one of the film.", "contact_potential_eV": "The film's work function less the substrate's, on the bare faces that join."}, "search": ["the learned potential PET-MAD, with D3's dispersion, relaxed 32 placings of 2 pairs of endings, and has a work of separation of 1.87 J/m² for this one", "CoPt ends, before relaxing and in one cell of its face, in Co, Pt at 1.3 Å, Co at 2.7 Å", "MoO₂ ends, before relaxing and in one cell of its face, in O, Mo at 1.1 Å, O at 2.1 Å, O at 2.5 Å", "CoPt's (100) is (110) on the fcc-like axes that are often used for it", "the potential has no spin, and was given Ni in place of Co", "in the search, ferromagnetic CoPt kept its bulk's structure throughout"], "other_endings": ["in the same DFT with CoPt ending in Pt, Co at 1.3 Å, Pt at 2.7 Å, which ranks 0.43 J/m² behind: contact potential +1.61 eV and work of separation 1.43 J/m², with a bare work function of 4.72 eV for CoPt and O–Pt nearest across (its joined cell's furthest atom, of O, moved 0.81 Å)"], "bonding": "shortest distance across 1.81 Å (O–Co, the film's atom first); contacts within 1.17 times their covalent radii and 0.7 Å of both atoms' shortest: O–Co 10.1 per nm² at 1.81–2.02 Å, Mo–Co 10.1 per nm² at 2.57–2.66 Å, Mo–Pt 2.5 per nm² at 2.94 Å", "structure": {"cell_A": [[2.672, 0.0, 0.0], [0.0, 14.845, 0.0], [0.0, 0.0, 38.4]], "symbols": "Pt Co Pt Co Pt Co Pt Co Pt Co Pt Co Pt Co Pt Co Pt Co Pt Co Pt Co Pt Co Pt Co Pt Co Pt Co Pt Co Pt Co Pt Co Pt Co Pt Co O Mo O O Mo O O Mo O O Mo O O Mo O O Mo O O Mo O O Mo O O Mo O O Mo O O Mo O O Mo O O Mo O O Mo O O Mo O", "substrate_atoms": 40, "positions_from_the_learned_potential_A": [[1.34, 1.86, 6.6], [0.0, 0.0, 7.93], [1.34, 1.86, 9.27], [0.0, 0.0, 10.6], [1.34, 1.86, 11.94], [0.0, 0.0, 13.28], [1.34, 1.86, 14.61], [0.0, 0.0, 15.95], [1.34, 1.86, 17.28], [0.0, 0.0, 18.62], [1.34, 5.57, 6.6], [0.0, 3.71, 7.93], [1.34, 5.57, 9.27], [0.0, 3.71, 10.6], [1.34, 5.57, 11.94], [0.0, 3.71, 13.28], [1.34, 5.57, 14.61], [0.0, 3.71, 15.95], [1.34, 5.57, 17.28], [0.0, 3.71, 18.62], [1.34, 9.28, 6.6], [0.0, 7.42, 7.93], [1.34, 9.28, 9.27], [0.0, 7.42, 10.6], [1.34, 9.28, 11.94], [0.0, 7.42, 13.28], [1.34, 9.28, 14.61], [0.0, 7.42, 15.95], [1.34, 9.28, 17.28], [0.0, 7.42, 18.62], [1.34, 12.99, 6.6], [0.0, 11.13, 7.93], [1.34, 12.99, 9.27], [0.0, 11.13, 10.6], [1.34, 12.99, 11.94], [0.0, 11.13, 13.28], [1.34, 12.99, 14.61], [0.0, 11.13, 15.95], [1.34, 12.99, 17.28], [0.0, 11.13, 18.62], [2.67, 9.97, 31.8], [1.34, 10.08, 30.44], [2.67, 6.28, 29.54], [1.34, 8.68, 29.23], [0.0, 7.65, 28.03], [1.34, 6.58, 26.98], [0.0, 9.06, 26.75], [1.34, 10.11, 25.62], [0.0, 6.28, 24.6], [1.33, 8.74, 24.21], [2.67, 7.58, 23.1], [1.34, 6.42, 22.25], [2.67, 8.94, 21.63], [1.33, 10.22, 20.72], [2.67, 6.4, 20.09], [2.67, 5.02, 31.8], [1.34, 5.13, 30.44], [2.67, 1.33, 29.54], [1.34, 3.73, 29.23], [0.0, 2.7, 28.03], [1.34, 1.63, 26.98], [0.0, 4.12, 26.75], [1.34, 5.16, 25.62], [0.0, 1.32, 24.56], [1.34, 3.8, 24.22], [2.67, 2.69, 23.16], [1.34, 1.54, 22.17], [2.67, 4.01, 21.6], [1.34, 5.0, 20.45], [2.67, 1.37, 19.89], [2.67, 0.08, 31.8], [1.34, 0.19, 30.44], [2.67, 11.22, 29.54], [1.34, 13.63, 29.23], [0.0, 12.6, 28.03], [1.34, 11.53, 26.98], [0.0, 14.01, 26.75], [1.34, 0.21, 25.62], [0.0, 11.22, 24.66], [1.34, 13.66, 24.27], [2.67, 12.53, 23.23], [1.34, 11.31, 22.35], [2.67, 13.88, 21.79], [1.33, 0.19, 20.8], [2.67, 11.65, 20.3]], "relaxed_positions_A": [[1.34, 1.86, 6.6], [0.0, 0.0, 7.93], [1.34, 1.86, 9.27], [0.0, 0.0, 10.6], [1.34, 1.86, 11.94], [0.0, 0.0, 13.28], [1.34, 1.82, 14.55], [-0.0, 0.0, 15.92], [1.35, 1.97, 17.15], [0.01, 0.17, 18.46], [1.34, 5.57, 6.6], [0.0, 3.71, 7.93], [1.34, 5.57, 9.27], [0.0, 3.71, 10.6], [1.34, 5.57, 11.94], [0.0, 3.71, 13.28], [1.34, 5.61, 14.65], [0.01, 3.71, 15.77], [1.35, 5.17, 17.48], [0.01, 3.37, 18.88], [1.34, 9.28, 6.6], [0.0, 7.42, 7.93], [1.34, 9.28, 9.27], [0.0, 7.42, 10.6], [1.34, 9.28, 11.94], [0.0, 7.42, 13.28], [1.34, 9.25, 14.65], [0.01, 7.34, 16.01], [1.36, 9.21, 17.37], [0.02, 7.27, 18.38], [1.34, 12.99, 6.6], [0.0, 11.13, 7.93], [1.34, 12.99, 9.27], [0.0, 11.13, 10.6], [1.34, 12.99, 11.94], [0.0, 11.13, 13.28], [1.34, 12.97, 14.65], [0.01, 11.13, 15.97], [1.35, 13.08, 17.4], [0.02, 11.06, 18.44], [2.67, 10.05, 31.69], [1.34, 10.16, 30.33], [2.67, 6.35, 29.43], [1.34, 8.75, 29.12], [-0.0, 7.73, 27.92], [1.34, 6.66, 26.87], [-0.0, 9.14, 26.64], [1.34, 10.18, 25.51], [-0.0, 6.35, 24.5], [1.34, 8.8, 24.12], [2.67, 7.68, 23.0], [1.34, 6.51, 22.18], [2.67, 9.04, 21.56], [1.34, 10.28, 20.59], [2.67, 6.49, 20.04], [2.67, 5.1, 31.69], [1.34, 5.21, 30.33], [2.67, 1.4, 29.43], [1.34, 3.81, 29.12], [-0.0, 2.78, 27.92], [1.34, 1.71, 26.87], [-0.0, 4.19, 26.64], [1.34, 5.24, 25.51], [-0.0, 1.39, 24.45], [1.34, 3.85, 24.15], [2.67, 2.76, 23.07], [1.34, 1.61, 22.07], [2.67, 4.12, 21.61], [1.34, 5.07, 20.42], [2.68, 1.56, 19.78], [2.67, 0.15, 31.69], [1.34, 0.26, 30.33], [2.67, 11.3, 29.43], [1.34, 13.7, 29.12], [-0.0, 12.68, 27.92], [1.34, 11.61, 26.87], [-0.0, 14.09, 26.64], [1.34, 0.29, 25.51], [0.0, 11.29, 24.52], [1.34, 13.74, 24.16], [2.67, 12.62, 23.08], [1.34, 11.4, 22.22], [2.68, 13.97, 21.66], [1.34, 0.3, 20.66], [2.67, 11.69, 20.13]], "largest_force_eV_per_A": 0.069}, "run_times": ["structure search with the learned potential PET-MAD and D3 (85 atoms): 194 s on 16 vCPUs (AMD EPYC).", "r²SCAN+rVV10 relaxation of a slab in our DFT code, 5 runs (40 to 85 atoms): 89 to 2,920 s each on 16 vCPUs (AMD EPYC, Intel Xeon).", "r²SCAN+rVV10 single point of a slab in our DFT code, 5 runs (40 to 85 atoms): 29 to 810 s each on 16 vCPUs (AMD EPYC)."]}